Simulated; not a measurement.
{"formula": "C18H10F2N2O", "space_group": "P-1", "property": "refractive index and optical absorption", "method": {"name": "r²SCAN+rVV10 by independent particles, moved to HSE06's gap, without excitons, local fields, phonons or spin–orbit coupling", "program": "dft", "known_error": "In our tests on three crystals of molecules or rare-gas atoms the refractive index was 6 to 9% too high, partly because their relaxed cells are denser than the measured ones."}, "notes": ["Local fields, which are strong in a molecule or a molecular ion, would lower the index most along its bonds, and can halve the birefringence, though they hardly changed a carbonate's.", "The onsets rest on HSE06's gap, which is too narrow in such crystals, and leave out excitons, which lower a real edge and so take back much of that error, or reverse it. In our two tests, that gap lay 0.3 and 0.4 eV above the measured edge of absorption.", "Coordinates of k are in the reciprocal axes of the conventional cell.", "The remaining notes are on the crystal's structure and ground state.", "In a crystal of molecules, the gap in r²SCAN+rVV10 was typically 35 to 45% narrower than by G₀W₀ in our tests."], "structure": {"cell": {"a": 7.546, "b": 9.427, "c": 10.085, "alpha": 105.23, "beta": 103.58, "gamma": 96.65}, "sites": [["C", "2i", 0.0109, 0.2885, 0.3136], ["C", "2i", 0.0215, 0.7485, 0.1421], ["C", "2i", 0.0494, 0.754, 0.2845], ["C", "2i", 0.0614, 0.8817, 0.1105], ["C", "2i", 0.1194, 0.8912, 0.3892], ["C", "2i", 0.1564, 0.0188, 0.3475], ["C", "2i", 0.179, 0.2985, 0.4248], ["C", "2i", 0.2107, 0.6797, 0.8433], ["C", "2i", 0.2362, 0.1686, 0.4519], ["C", "2i", 0.2736, 0.4383, 0.517], ["C", "2i", 0.2818, 0.792, 0.7926], ["C", "2i", 0.3279, 0.6361, 0.948], ["C", "2i", 0.3807, 0.19, 0.5742], ["C", "2i", 0.4231, 0.4565, 0.6337], ["C", "2i", 0.4189, 0.1844, 0.0616], ["C", "2i", 0.4654, 0.8618, 0.8352], ["C", "2i", 0.477, 0.3298, 0.6625], ["C", "2i", 0.4864, 0.2935, 0.0053], ["H", "2i", 0.0203, 0.6524, 0.3132], ["H", "2i", 0.0295, 0.3557, 0.944], ["H", "2i", 0.0398, 0.8815, 0], ["H", "2i", 0.1445, 0.8991, 0.501], ["H", "2i", 0.2767, 0.5505, 0.9906], ["H", "2i", 0.2731, 0.1338, 0.0244], ["H", "2i", 0.3909, 0.3235, 0.9232], ["H", "2i", 0.406, 0.6628, 0.2485], ["H", "2i", 0.4938, 0.568, 0.7006], ["H", "2i", 0.4831, 0.0533, 0.2078], ["O", "2i", 0.1392, 0.8132, 0.6928], ["N", "2i", 0.023, 0.6303, 0.7719], ["N", "2i", 0.1256, 0.0142, 0.2096], ["F", "2i", 0.216, 0.562, 0.4949], ["F", "2i", 0.4359, 0.0703, 0.6085]], "relaxed_in": "r²SCAN+rVV10", "starting_structure": "a measured one from the Crystallography Open Database"}, "values": {"refractive_index_at_long_wavelengths": 1.86, "electronic_permittivity": 3.44, "refractive_index_at_589_nm": 1.94, "refractive_index_at_589_nm_by_polarisation": {"at 36° from a": 1.65, "at 10° from b": 2.0, "at 52° from c": 2.13}, "birefringence_at_long_wavelengths": 0.399, "birefringence_at_589_nm": 0.479, "abbe_number": 13, "onset_of_direct_absorption_at_1_per_μm_eV": 3.78, "onset_above_band_gap_eV": 0.01, "onset_of_direct_absorption_at_10_per_μm_eV": 3.8, "direct_absorption_at_589_nm_per_μm": 0, "efficiency_of_an_ideal_solar_cell_0.5_μm_thick_by_direct_absorption_percent": 0.3}, "ground_state": {"method": "r²SCAN+rVV10", "program": "dft", "energy_above_hull_meV_per_atom": 324, "magnetic_order": "none"}, "notes_on_the_results": {"notes": ["Every transition is moved up by 0.67 eV, which makes the least direct gap 3.78 eV, as in HSE06. That is also its band gap.", "The transition across r²SCAN+rVV10's least direct gap, at a point near k = (0.11, 0.42, 0), is weak: its Kane energy 2|p|²/m is 0.64 eV, as a mean over polarisations. The first transition at that point whose mean Kane energy is 1 eV or more lies 0.22 eV higher. But absorption is strong just above that gap, so the transition across the least direct gap doesn't describe the edge.", "Some polarisation reaches 1 per μm at 3.78 eV, and at 3.87 eV all of them do, a spread of 0.09 eV. The first polarisation lies at 48° from a and the last at 34° from c, 89° apart.", "Up to 11 eV, the mean ε₂, smoothed by 0.1 eV, has 5 peaks, of which the lowest in energy and the most prominent are 4.3 at 4.0 eV, 3.3 at 4.6 eV, 3.7 at 6.3 eV and 1.1 at 9.3 eV.", "The remaining notes are on the crystal's structure and ground state.", "Its volume ends 7% smaller than in the measured structure from which it began. The calculation leaves out thermal and zero-point expansion."]}, "run_times": {"this_property": ["HSE06 single point with band energies (66 atoms, 12 k-points, bands at 8 k-points): 65 s on 32 vCPUs (Intel Xeon).", "r²SCAN+rVV10 single point with independent-particle optics (66 atoms, 36 k-points, 272 bands, k·p interpolation between the k-points): 91 s on 16 vCPUs (Intel Xeon).", "r²SCAN+rVV10 single point with independent-particle optics (66 atoms, 36 k-points, 1 k-point for the optics, 93 empty bands): 47 s on 16 vCPUs (Intel Xeon).", "Together these used 71 vCPU-minutes."]}}